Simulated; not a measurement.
{"formula": "PbAs2Se4", "space_group": "R-3m", "property": "band gap", "method": {"name": "HSE06, without phonons or spin–orbit coupling, but for the values that name the coupling", "program": "dft", "known_error": "In our tests on 27 semiconductors to which it gave under 1 eV, HSE06 missed the measured gap by 0.2 eV on average."}, "notes": ["The change that spin–orbit coupling makes to the gap is from HSE06 made self-consistent with it.", "In our tests on 16 gaps under 4 eV, HSE06 with the coupling was 0.2 eV narrower than measured on average, and it can be 1 eV narrower in an ionic crystal.", "Coordinates of k are in the reciprocal axes of the conventional cell."], "values": {"band_gap_eV": 0.85, "gap_type": "direct", "valence_top_at": "zone-boundary point k = (0, 0, 1.5)", "conduction_bottom_at": "zone-boundary point k = (0, 0, 1.5)", "least_direct_gap_eV": 0.85, "band_gap_with_spin_orbit_eV": 0.73, "least_direct_gap_with_spin_orbit_eV": 0.73}, "structure": {"cell": {"a": 3.906, "c": 38.948}, "sites": [["Pb", "3a", 0, 0, 0], ["As", "6c", 0, 0, 0.4282], ["Se", "6c", 0, 0, 0.1301], ["Se", "6c", 0, 0, 0.2823]], "relaxed_in": "r²SCAN+rVV10", "starting_structure": "a calculated one from the Alexandria database"}, "ground_state": {"method": "r²SCAN+rVV10", "program": "dft", "energy_above_hull_meV_per_atom": 70, "band_gap_eV": 0.62, "band_gap_with_spin_orbit_eV": 0.52, "magnetic_order": "none"}, "notes_on_the_results": {"notes": ["The coupling changes the ground state's gap by at most a third, and on average narrows its direct gaps by under a third of the least one, so the bands are taken not to be inverted by it."]}, "run_times": {"this_property": ["HSE06 single point with band energies (7 atoms, 100 k-points, bands at 7 k-points): 54 s on 16 vCPUs (Intel Xeon).", "HSE06+SOC single point with band energies (7 atoms, 100 k-points, bands at 1 k-point): 2.2 min on 32 vCPUs (Intel Xeon).", "Together these used 84 vCPU-minutes."]}}